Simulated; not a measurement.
{"formula": "WIr2", "space_group": "Cmcm", "property": "relaxed structure and formation energy", "method": {"name": "r²SCAN", "program": "dft", "known_error": "On alloys and other crystals with few anions or none in our tests, it missed measured formation enthalpies by 0.05 eV per atom and volumes by 1.5% on average. Its competing phases and elements may have used any of our builds. Put on one zero, their energies agreed within 0.13 meV per atom in nine of ten, but about one magnetic run in fifty ended in another state."}, "notes": ["A learned potential took the relaxation's first steps, and DFT finished it. No distortion of lower symmetry was looked for, except any that an order of spins or orbitals brings, so the crystal may be unstable against one.", "The values with spin–orbit coupling rest on a further run, with no atom moved. All the others leave it out.", "The hull is built from a list of measured and predicted phases of these elements, in the same method. Most of those were relaxed by a learned potential and then loosely by DFT, which in a few left the potential's cell as it was.", "In our tests the cohesive energies of 22 transition metals missed by 0.4 eV per atom on average, and a compound carries its elements' errors in proportion.", "The states at the Fermi level are averaged over about 0.1 eV.", "A label such as Ir1 counts that element's sites, in the structure's order.", "The formation energy is relative to bcc W and fcc Ir."], "values": {"formation_energy_eV_per_atom": -0.344, "energy_above_hull_meV_per_atom": 23, "cohesive_energy_eV_per_atom": 7.75, "band_gap_eV": 0.0, "states_at_fermi_level_per_eV_per_atom": 0.59, "unenhanced_sommerfeld_coefficient_mJ_per_K2_per_mol_of_atoms": 1.39, "density_g_per_cm3": 21.53, "volume_Å3_per_atom": 14.61, "magnetic_order": "none", "formation_energy_with_spin_orbit_eV_per_atom": -0.339, "band_gap_with_spin_orbit_eV": 0.0, "states_at_fermi_level_with_spin_orbit_per_eV_per_atom": 0.58, "dimensions_of_bonding": 3, "is_polar": false, "nearest_neighbours_Å": {"Ir–Ir": 2.7, "W–Ir": 2.72}, "neighbours": {"W": "10 Ir (4 at 2.72, 4 at 2.73 and 2 at 2.78 Å) and 2 W at 2.77 Å [anticuboctahedron]", "Ir1": "6 W (4 at 2.72 and 2 at 2.78 Å) and 6 Ir (2 at 2.73, 2 at 2.77 and 2 at 2.79 Å) [anticuboctahedron]", "Ir2": "8 Ir (4 at 2.70, 2 at 2.77 and 2 at 2.79 Å) and 4 W at 2.73 Å [anticuboctahedron]"}, "lowest_mixture_of_other_formulas": [{"formula": "WIr3", "space_group": "P6_3/mmc", "share_of_atoms": 0.667, "formation_energy_eV_per_atom": -0.367, "structure_is_from": "the Materials Project"}, {"formula": "WIr", "space_group": "Pmma", "share_of_atoms": 0.333, "formation_energy_eV_per_atom": -0.301, "structure_is_from": "the Materials Project"}], "energy_above_that_mixture_meV_per_atom": 2}, "structure": {"cell": {"a": 2.771, "b": 14.372, "c": 4.402}, "sites": [["W", "4c", 0, 0.1116, 0.25], ["Ir", "4c", 0, 0.4439, 0.25], ["Ir", "4c", 0, 0.7757, 0.25]], "relaxed_in": "r²SCAN", "before_relaxation": {"source": "a calculated one from the Alexandria database", "space_group": "Cmcm", "cell": {"a": 2.796, "b": 14.464, "c": 4.429}, "sites": [["W", "4c", 0, 0.1115, 0.25], ["Ir", "4c", 0, 0.4438, 0.25], ["Ir", "4c", 0, 0.775, 0.25]]}}, "notes_on_the_results": {"notes": ["The crystal lies 23 meV per atom above another structure of this formula, one from Alexandria in space group Pnma. That structure has a formation energy of −0.367 eV per atom and 14.6 Å³ per atom, and is listed with 12 atoms in its primitive cell. On its own mesh of k-points, that structure's gap is zero in r²SCAN.", "No lower state came from starting with parallel spins."]}, "run_times": {"relaxation_and_ground_state": ["The learned potential PET-MAD, first guess at the structure, which DFT may not use (6 atoms): 12 s on 4 vCPUs (Intel Xeon).", "r²SCAN single point, 5 runs (6 atoms): from 8 s (360 k-points, light settings) to 21 s (1,080 k-points) on 4 vCPUs (Intel Xeon), summing to 75 s.", "r²SCAN relaxation (6 atoms, 450 k-points, 6 steps): 31 s on 4 vCPUs (Intel Xeon).", "r²SCAN single point with band energies (6 atoms, 480 k-points, bands at 415 k-points): 7 s on 16 vCPUs (Intel Xeon).", "r²SCAN single point with density of states (6 atoms, 288 k-points, 2,304-point k-mesh for the density of states): 25 s on 4 vCPUs (Intel Xeon).", "r²SCAN+SOC single point with density of states (6 atoms, 288 k-points, 2,304-point k-mesh for the density of states): 48 s on 16 vCPUs (Intel Xeon).", "Together these used 24 vCPU-minutes."]}}